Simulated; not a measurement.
{"formula": "MgAg", "space_group": "Pm-3m", "property": "relaxed structure and ground state", "method": {"name": "r²SCAN", "program": "VASP 6.6.1", "in_general": "The crystal is relaxed with density functional theory in VASP, a plane-wave PAW code, using r²SCAN, a meta-GGA functional, with spin. DFT starts from a learned potential's guess (PET-MAD or PET-OMat) where that lies near the starting structure, and from the starting structure too where the guess goes far. A few collinear magnetic orders are tried wherever a moment survives, and the relaxation keeps the starting symmetry unless such an order lowers it. All this is at 0 K, for perfectly ordered crystals, without zero-point energy, spin–orbit coupling, a Hubbard U or long-range dispersion forces. VASP gives the energies, forces and stresses, and our own optimiser moves the atoms and the cell, with the stress corrected for the finite cutoff."}, "values": {"volume_Å3_per_atom": 17.95, "density_g_per_cm3": 6.11, "formation_energy_eV_per_atom": -0.216, "cohesive_energy_eV_per_atom": 2.51, "band_gap_eV": 0.0, "magnetic_order": "none"}, "structure": {"cell": {"a": 3.299}, "sites": [["Mg", "1a", 0, 0, 0], ["Ag", "1b", 0.5, 0.5, 0.5]], "relaxed_in": "r²SCAN", "starting_structure": "a measured one from the Crystallography Open Database", "before_relaxation": {"space_group": "Pm-3m", "cell": {"a": 3.311}, "sites": [["Mg", "1a", 0, 0, 0], ["Ag", "1b", 0.5, 0.5, 0.5]]}}, "measured": ["Measured at an unlisted temperature: a = 3.311 Å (Matsuo et al., Scripta Metallurgica, 1978; COD 1509456). The relaxed volume is 1.1% smaller."], "notes_on_the_results": {"notes": ["Relaxed MgAg: space group Pm-3m, 2 atoms in the primitive cell, 17.95 Å³ per atom, 6.11 g/cm³", "Neighbours: Mg has 8 Ag at 2.86 Å and 6 Mg at 3.30 Å. Ag has 8 Mg at 2.86 Å and 6 Ag at 3.30 Å.", "Formation energy: −0.216 eV per atom, from hcp Mg (space group P6_3/mmc) and fcc Ag (space group Fm-3m).", "Magnetism: no moments. No lower state came from starting with parallel spins. The first, coarse run had moments, which died in the relaxation.", "Band gap (r²SCAN): none, so it is a metal. The density of states at the Fermi level, averaged over about 0.1 eV, is 0.27 per eV per atom."]}, "run_times": {"this_calculation": ["The learned potential PET-MAD, first guess at the structure, which DFT may not use (2 atoms): 14 s on 4 vCPUs (Intel Xeon).", "VASP, r²SCAN single point, 3 runs (2 atoms, light settings): from 13 s (1,024 k-points) to 25 s (1,024 k-points, spin-polarised) on 4 vCPUs (Intel Xeon), summing to 54 s.", "The learned potential PET-OMat, finite-difference Hessian to precondition DFT's relaxation, 2 runs (2 atoms): 7 to 9 s each on 4 vCPUs (Intel Xeon).", "VASP, r²SCAN relaxation, 2 runs (2 atoms, 3 steps): 93 s (3,456 k-points) and 96 s (1,372 k-points, spin-polarised) on 4 vCPUs (Intel Xeon).", "VASP, r²SCAN single point with band energies (2 atoms, 1,372 k-points, bands at 118 k-points): 31 s on 4 vCPUs (Intel Xeon).", "Together these used 20 vCPU-minutes."]}}